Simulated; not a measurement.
{"formula": "NaCuMnSe2S", "space_group": "Cmcm", "property": "plasma frequency and Fermi velocity", "method": {"name": "r²SCAN", "program": "The DFT code and BoltzTraP2 26.3.1", "known_error": "In our tests on 28 metals, its plasma frequencies missed the measured ones by 13% in the median and were mostly too high, most of all in the magnets Fe and FeSn, at 1.7 and 2.6 times the measured."}, "notes": ["BoltzTraP2 interpolated the bands from 420 irreducible k-points. The sums over the Fermi surface are at 300 K, without spin–orbit coupling. The plasma frequency is Drude's, unscreened. All electrons are taken to have one mean free path λ, which isn't calculated. Correlations that make electrons heavier are left out.", "These are the figures of the magnetic order that is given, and can change much with that order.", "The remaining notes are on the crystal's structure and ground state.", "Without a U, r²SCAN can turn an insulating sulfide or selenide with moments into a metal, as r²SCAN did GaV₄S₈ in our tests, though most such metals had no gap in HSE06 either.", "r²SCAN can give a metal moments that are too large, or that the real one lacks, and can choose the wrong order."], "values": {"plasma_frequency_eV": 2.4, "rms_fermi_velocity_1e5_m_per_s": 3.72, "resistivity_times_mean_free_path_1e-16_ohm_m2": 33.3, "lowest_plasma_frequency_eV": 1.62, "highest_plasma_frequency_eV": 2.95, "resistivity_times_mean_free_path_along_best_axis_1e-16_ohm_m2": 22.6, "resistivity_times_mean_free_path_along_worst_axis_1e-16_ohm_m2": 67.2, "spin_polarisation_of_current_percent": 73}, "structure": {"cell": {"a": 3.661, "b": 12.951, "c": 9.812}, "sites": [["Na", "4c", 0, 0.2633, 0.25], ["Cu", "4c", 0, 0.543, 0.25], ["Mn", "4a", 0, 0, 0], ["Se", "8f", 0, 0.3665, 0.5395], ["S", "4c", 0, 0.9404, 0.25]], "relaxed_in": "r²SCAN", "starting_structure": "a calculated one from the Open Quantum Materials Database"}, "ground_state": {"method": "r²SCAN", "program": "dft", "energy_above_hull_meV_per_atom": 50, "magnetic_order": "ferromagnetic"}, "notes_on_the_results": {"notes": ["The plasma frequency is 2.95 eV along a, 2.43 along c and 1.62 along b, with a root mean square of 2.40.", "The resistivity times λ is 22.6 × 10⁻¹⁶ Ω m² along a, 32.2 along c and 67.2 along b, with a harmonic mean of 33.3.", "The mean plasma frequency is 2.23 eV for the majority spin and 0.88 eV for the minority spin, which add in squares. In these sums the two spins have 0.26 and 0.05 states per eV and atom, with root-mean-square velocities of 3.78 and 3.39 × 10⁵ m/s. With one relaxation time, the current's spin polarisation is 73%, in favour of the majority spin."]}, "run_times": {"this_property": ["r²SCAN single point with band energies, 5 runs (12 atoms, 432 k-points, spin-polarised): from 31 s (bands at 88 k-points) to 59 s (bands at 320 k-points) on 16 vCPUs (Intel Xeon), summing to 3.8 min.", "BoltzTraP2, band interpolation and Boltzmann transport, 3 runs (12 atoms): from 3 s (13 bands, 168 irreducible k-points) to 4 s (14 bands, 420 irreducible k-points) on 4 vCPUs (AMD EPYC), summing to 11 s.", "Together these used 62 vCPU-minutes."]}}